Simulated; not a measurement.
{"formula": "NiB", "space_group": "Cmcm", "property": "Seebeck coefficient against doping and temperature", "of": {"carriers": "electrons"}, "method": {"name": "Boltzmann equation at a constant relaxation time, on HSE06's bands with spin–orbit coupling, as our own script fitted them to its levels and r²SCAN's", "program": "The DFT code and BoltzTraP2 26.3.1", "known_error": "In our tests on five undoped semimetals at 300 K, it had the wrong sign in two, and missed the measured coefficients by 8 to 79 μV/K, while it gave another, Fe₂VAl, a false gap of about 1 eV. In later tests with the DFT code on ScAs and WSi₂, whose bands overlap by over 1 eV, it had the right signs, and missed their small coefficients by up to 7 μV/K. Our only test on a doped crystal whose bands overlap by over 0.1 eV in r²SCAN was Cu₃SbSe₄, which is really a semiconductor, and there it missed measured coefficients by up to 370 μV/K."}, "notes": ["Each mass is that of one parabolic band with as many electrons and the same conductivity or Seebeck coefficient. Those are of the electrons alone, and count the undoped crystal's own among them.", "The values without an axis are for grains of all orientations side by side.", "While one sign of carrier conducts, the coefficient depends on how the relaxation time changes with energy, and not on its length. The second set of values has scattering in proportion to the density of states, which in doped crystals missed measurements by more, nearly always falling short, and sometimes had the wrong sign. Among undoped semimetals it had the measured sign in CoSi, NbP, NbAs, TaAs and ScAs, but on r²SCAN's bands not in Fe₂VAl.", "Doping only moves the Fermi level in the static crystal's bands, which is crude at 10²¹ per cm³. Phonon drag and polarons are left out, and whether the crystal can be so doped or so heated isn't calculated."], "caution": "Some of these results are doubtful; see the notes after them.", "structure": {"cell": {"a": 2.917, "b": 7.308, "c": 2.964}, "sites": [["Ni", "4c", 0, 0.1467, 0.25], ["B", "4c", 0, 0.432, 0.25]], "relaxed_in": "r²SCAN", "starting_structure": "a measured one from the Crystallography Open Database"}, "values": {"seebeck_coefficient_microvolt_per_K": null}, "ground_state": {"method": "r²SCAN", "program": "dft", "energy_above_hull_meV_per_atom": 2, "magnetic_order": "none"}, "notes_on_the_results": {"notes": ["The interpolation puts a band edge 71 meV beyond every calculated level, which is more than our check allows. So the figures are only a guide, and aren't counted as this crystal's values.", "The bands are r²SCAN's, corrected by a fit to HSE06's own levels at 123 k-points. Near the edges the fit misses a point that is left out of it by about 19 meV, on average.", "The bands have an overlap of 3.08 eV, against an overlap of 2.04 eV in r²SCAN with spin–orbit coupling. A narrow gap or an overlap can change much with the method, and these results with it.", "Within 0.3 eV of their bottom, the conduction bands have minima at the zone-boundary point k = (0, 1, 0.5) (one valley). Here k is in the reciprocal axes of the conventional cell. Valleys with a barrier of under 15 meV between them count as one.", "BoltzTraP2 interpolated the bands from 743 k-points that symmetry leaves distinct, and misses further points in and around the overlap by about 11 meV.", "If the real crystal has a gap, even HSE06 may leave it too narrow or closed, since the structure was relaxed without one, which can move the bonds that set it.", "The undoped crystal's own electrons and holes change the coefficient by 10 μV/K or more up to 10²¹ per cm³ at 300 K, up to 10²¹ at 600 K and up to 10²¹ at 900 K, and the second set's often at heavier doping and lower temperature too. Those values, of which some even have their sign reversed, hang on the overlap, and on giving electrons and holes the same relaxation time.", "The undoped values hang on the overlap, and the coefficient above all on the assumption that electrons and holes have the same relaxation time.", "No doping that was calculated gives the coefficient the carriers' own sign, so they have no power factor."]}, "run_times": {"this_property": ["r²SCAN+SOC single point with band energies, 7 runs (4 atoms, 1,512 k-points): from 7 s (bands at 216 k-points) to 10 s (bands at 269 k-points) on 16 vCPUs (AMD EPYC), summing to 55 s.", "Gaussian-process model of a hybrid's correction to the bands, 4 runs: 1 s each on 4 vCPUs (Intel Xeon), summing to 4 s.", "HSE06+SOC single point with band energies, 3 runs (4 atoms, 7×7×7 k-mesh, light settings): from 3.8 min (bands at 18 k-points) to 5.6 min (bands at 23 k-points) on 16 vCPUs (AMD EPYC), summing to 14 min.", "BoltzTraP2, band interpolation and Boltzmann transport (4 atoms, 9 bands, 743 irreducible k-points): 29 s on 4 vCPUs (Intel Xeon).", "BoltzTraP2, band interpolation and search for valleys (4 atoms, 9 bands, 743 irreducible k-points): 15 s on 4 vCPUs (Intel Xeon).", "Together these used 3.9 vCPU-hours."]}}